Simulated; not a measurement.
{"formula": "PtSnSe", "space_group": "Pca2_1", "property": "point defect", "of": {"defect": "I on Se's site"}, "method": {"name": "r²SCAN supercell at one k-point, searched from several starting structures in PBEsol, corrected for its size, and set against HSE06's band edges", "program": "VASP 6.6.1, with our DFT code for the band edges and the permittivity, and pydefect 0.10.1 for the correction", "known_error": "Twenty donors' levels were 0.15 eV from measured ones on average, but the seven deeper than 0.1 eV were 0.4 off and the worst 1.4; formation energies were 0.5 eV off for Schottky and Frenkel pairs, nearly all in halides, and a like calculation of neutral oxygen vacancies was 0.8 eV off."}, "notes": ["Charges from +1 to −1 were calculated, in a supercell of 48 atoms whose images lie 10.9 Å apart. There, at one mean-value k-point, away from Γ, VASP relaxed ten defect structures with PBEsol, and then, with r²SCAN, the best at each charge that the defect held. A relaxation stops, often at its first step in the second functional, once it is predicted to gain under 4 meV more in the first or 8 meV in the second, and that gain is counted. One that runs out of steps may have up to 50 meV left. The size correction (after Kumagai and Oba) uses a static permittivity of 25 to 29 by axis.", "I₂ is taken as no richer than at 1000 K and 1 bar, and all else is at 0 K.", "Only the nearest neighbours are listed, so longer bonds may be left out."], "caution": "Some of these results are doubtful; see the notes after them.", "structure": {"cell": {"a": 6.319, "b": 6.335, "c": 6.297}, "sites": [["Pt", "4a", 0.0009, 0.2457, 0], ["Sn", "4a", 0.1207, 0.6276, 0.1201], ["Se", "4a", 0.1223, 0.1286, 0.3783]], "relaxed_in": "r²SCAN", "starting_structure": "a calculated one from the Materials Cloud three-dimensional crystals database, as copied in the data set Massive Atomic Diversity"}, "values": {"host_band_gap_eV": 0.64, "stable_charges": [1, 0], "further_charges_may_be_stable": true, "transition_levels": [{"charges": "+1/0", "above_valence_band_eV": 0.64, "below_conduction_band_eV": 0.0, "kind": "shallow donor"}], "formation_energy_with_fermi_level_at_valence_band_top_eV": {"+1": 1.07, "0": 1.71}, "formation_energy_with_fermi_level_in_mid_gap_eV": 1.4, "growth_for_these_energies": {"favours_the_defect": "most", "chemical_potentials_from_elements_at_0_K_eV": {"I": -1.06, "Se": -0.7}, "in_equilibrium_with": ["I₂ gas at 1000 K and 1 bar", "solid PtSn from the Materials Project"]}}, "ground_state": {"method": "r²SCAN", "program": "our DFT code", "energy_above_hull_meV_per_atom": 0, "magnetic_order": "none"}, "notes_on_the_results": {"notes": ["Aligned by the mean electrostatic potential, HSE06's valence-band top lies 0.18 eV below r²SCAN's, and its conduction-band bottom 0.03 eV above r²SCAN's, whose gap is 0.43 eV with the supercell's settings. These values leave out spin–orbit coupling, which hardly changes the ground state's gap. Unless it is said below, a deep level stays put while those edges move, so its depth changes by that edge's shift.", "The level (+1/0) is shallow: no deeper state of its electron was found by a search that began in PBEsol, and a hydrogen-like model with a calculated band mass of 0.18 free-electron masses binds it by under 0.01 eV.", "At a charge of +1, it has 3 Pt at 2.69 to 2.72 Å and 1 Sn at 2.90 Å, where Se had 3 Pt at 2.61 Å and 1 Sn at 2.66 Å.", "This method can miss carriers that trap themselves on low-spin Co in its oxides, so it may miss one on Pt here, and a shallow level may in truth be deep. At a charge of −1 the extra electrons spread widely from each of the search's usual starting structures that settled in PBEsol, whose conduction band lies too low. So four distorted starting structures were relaxed again at a k-point where that band lies 0.20 eV higher. None gave a settled structure with those electrons localised in the gap. A DX centre isn't ruled out.", "The remaining notes are on the crystal's structure and ground state.", "In r²SCAN, a gap as narrow as this crystal's is often half the real one, or less."]}, "run_times": {"this_property": ["Our DFT code, r²SCAN single point (12 atoms, 36 k-points): 12 s on 4 vCPUs (AMD EPYC).", "Our DFT code, HSE06 single point with band energies, 2 runs (12 atoms, 54 k-points): 1.8 min (bands at 1 k-point) and 2.9 min (bands at 6 k-points) on 16 vCPUs (AMD EPYC).", "Our DFT code, HSE06 single point (12 atoms, 54 k-points): 75 s on 16 vCPUs (AMD EPYC).", "Our DFT code, r²SCAN single point with band energies (12 atoms, 5×5×5 k-mesh, bands at 4 k-points): 19 s on 4 vCPUs (AMD EPYC).", "Our DFT code, r²SCAN DFPT Γ-point phonons, permittivity and Born charges with their ground state (12 atoms, 150 k-points, 576-point k-mesh for the density and further k-points of its own for the field's response): 5.6 min on 16 vCPUs (AMD EPYC).", "pydefect, finite-size charge corrections, 9 runs: 2 s each on 4 vCPUs (Intel Xeon), summing to 18 s.", "Its runs, timed or not, include those on the perfect crystal, and any on an element, but not those behind its hull of competing phases."]}}